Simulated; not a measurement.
{"formula": "Ti2NbIn", "space_group": "P4/mmm", "property": "electric field gradients and quadrupole couplings", "method": {"name": "r²SCAN", "program": "dft", "known_error": "In our tests on 74 crystals, none a known magnet or with a U, 83 quadrupole couplings lay typically 10% from the measured ones, but small ones can be far off, and in four salts with nearly degenerate d orbitals Fe's Mössbauer splittings were mostly 1.6 to 3 times too large."}, "notes": ["The gradients are for atoms at rest. Vzz is the tensor's principal value of largest size. A coupling is the size of eQVzz/h, for the isotope's tabulated quadrupole moment Q (Stone, IAEA, INDC(NDS)-0833, 2021).", "Spin–orbit coupling is left out, which can move the gradients at and beside In. In our tests it moved some heavy elements' by next to nothing, and Bi's in Bi₂Se₃ by over half.", "The gradients are those of the magnetic state, whose order, uneven filling of the orbitals or slight distortion can give a site a gradient or an asymmetry that the structure's symmetry forbids. Where it makes a site's atoms differ, the largest is given. An NQR line leaves out the hyperfine field of that order, which would split it."], "caution": "Some of these results are doubtful; see the notes after them.", "structure": {"cell": {"a": 3.361, "c": 6.491}, "sites": [["Ti", "2g", 0, 0, 0.2271], ["Nb", "1c", 0.5, 0.5, 0], ["In", "1d", 0.5, 0.5, 0.5]], "relaxed_in": "r²SCAN", "starting_structure": "a calculated one from the Open Quantum Materials Database"}, "values": {"sites": {"Ti": {"Vzz_1e21_V_per_m2": 0.54, "asymmetry": 0.0, "isotope": "49Ti", "quadrupole_coupling_size_MHz": 3.2, "highest_NQR_line_MHz": 0.686}, "Nb": {"Vzz_1e21_V_per_m2": 9.48, "asymmetry": 0.0, "isotope": "93Nb", "quadrupole_coupling_size_MHz": 73.4, "highest_NQR_line_MHz": 12.2}, "In": {"Vzz_1e21_V_per_m2": -10.1, "asymmetry": 0.0, "Vzz_axis": "along c (towards a neighbouring Nb)", "isotope": "115In", "quadrupole_coupling_size_MHz": 188, "highest_NQR_line_MHz": 31.3}}}, "ground_state": {"method": "r²SCAN", "program": "dft", "energy_above_hull_meV_per_atom": 0, "magnetic_order": "antiferromagnetic", "kind_of_order_is_decided_in_this_method": false}, "notes_on_the_results": {"notes": ["By Löwdin's projections, In's p orbital along the axis of Vzz holds 0.97 electrons, and the two across it 0.83 each on average. These counts move charge from anions to cations, so they compare only between sites with like neighbours, and to about 0.03 electron. In our tests an imbalance of under 0.2 electron followed the gradient poorly.", "At Ti and Nb, a coarser mesh of k-points may change the gradient by up to a quarter, or by 0.04 × 10²¹ V/m² where it is small.", "The remaining notes are on the crystal's structure and ground state.", "The magnetic order is undecided, since the lowest states are too close to rank with confidence. DFT often gives a metal weak moments that the real one lacks, so this one's may not be real."]}, "run_times": {"this_property": ["r²SCAN single point with electric field gradients, 2 runs (8 atoms, spin-polarised): 24 s (1,280 k-points) and 35 s (2,592 k-points) on 16 vCPUs (AMD EPYC).", "r²SCAN single point (8 atoms, 1,372 k-points, spin-polarised): 29 s on 16 vCPUs (AMD EPYC).", "Together these used 23 vCPU-minutes."]}}